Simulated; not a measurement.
{"formula": "MnCr2S4", "space_group": "Fd-3m", "property": "sound speeds, the Debye temperature, and rough estimates of the thermal conductivity", "method": {"name": "Christoffel's equation for sound, starting from the crystal as relaxed in revPBE", "program": "dft", "run_in": "revPBE", "by_quantity": ["Debye temperature, longitudinal speed of sound, transverse speed of sound: revPBE, from the elastic constants"], "in_general": "The elastic constants, from strained cells in the ground state's own method, give the speeds and the Debye temperature. Cahill's model gives the conductivity of a glass, and Slack's formula a rough one for the crystal, with no scattering calculated and the anharmonicity guessed from Poisson's ratio. In our test on 51 measured crystals, with r²SCAN's elastic constants, Slack's was typically off by a factor of 2.6, either way. The ground state's own program gives the stresses. Our own scripts fit the elastic constants to them, and apply the published formulas."}, "structure": {"origin_choice": 2, "cell": {"a": 10.164}, "sites": [["Mn", "8a", 0.125, 0.125, 0.125], ["Cr", "16d", 0.5, 0.5, 0.5], ["S", "32e", 0.2612, 0.2612, 0.2612]], "relaxed_in": "revPBE", "starting_structure": "a measured one from the Crystallography Open Database"}, "values": {"longitudinal_sound_speed_of_a_polycrystal_in_km/s": 5.75, "shear_sound_speed_of_a_polycrystal_in_km/s": 3.03, "Debye_mean_of_the_sound_speeds_in_km/s": 3.38, "highest_sound_speed_in_any_direction_in_km/s": 5.92, "lowest_sound_speed_in_any_direction_in_km/s": 2.7, "acoustic_impedance_of_a_polycrystal_in_MRayl": 20.9, "Debye_temperature_from_the_elastic_constants_in_K": 378, "least_lattice_thermal_conductivity_at_300_K_by_Cahill's_model_in_W/(m_K)": 0.83, "lattice_thermal_conductivity_at_300_K_by_Slack's_formula_in_W/(m_K)": 3.1}, "notes_on_the_results": {"notes": ["Sound, from the elastic constants by the DFT code's revPBE: in a polycrystal 5.75 km/s lengthwise and 3.03 in shear, from a bulk modulus of 75.6 GPa, a shear modulus of 33.3 GPa and a density of 3.63 g/cm³. Its acoustic impedance is 20.9 MRayl.", "The three waves' speeds in km/s are 5.53, 3.27 and 3.27 along a. Over all directions they range from 2.70 to 5.92.", "Debye temperature: 378 K, from a mean speed of 3.38 km/s, which is over the single crystal's directions and weights the slowest waves most.", "Cahill's model gives 0.83 W/(m K) at 300 K for the conductivity that its lattice would have as a glass, which is roughly the least that it could have.", "Slack's formula gives 3.1 W/(m K) at 300 K, for 14 atoms in the primitive cell and a Grüneisen parameter of 1.82, which is only guessed from Poisson's ratio, 0.31. No scattering of phonons was calculated."]}, "run_times": {"this_calculation": ["revPBE relaxation in a fixed cell for the elastic constants, 3 runs (14 atoms, 6×6×6 k-mesh, spin-polarised): from 14 s (1 step) to 85 s (4 steps) on 16 vCPUs, summing to 2.3 min."]}}